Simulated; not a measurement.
{"formula": "CrSeS", "space_group": "P6_3mc", "property": "relaxed structure and formation energy", "method": {"name": "r²SCAN+rVV10", "program": "dft", "known_error": "On layered crystals in our tests, it missed measured formation enthalpies by 0.08 eV per atom and volumes by 1.9% on average. Its competing phases and elements may have used any of our builds. Put on one zero, their energies agreed within 0.13 meV per atom in nine of ten, but about one magnetic run in fifty ended in another state."}, "notes": ["A learned potential took the relaxation's first steps, and DFT finished it. No distortion of lower symmetry was looked for, except any that an order of spins or orbitals brings, so the crystal may be unstable against one.", "The hull is built from a list of measured and predicted phases of these elements, in the same method. Most of those were relaxed by a learned potential and then loosely by DFT, which in a few left the potential's cell as it was.", "In our tests the cohesive energies of 22 transition metals missed by 0.4 eV per atom on average, and a compound carries its elements' errors in proportion.", "Its gap is called direct or indirect in the zone of the magnetic cell, which is 4 times as large as the crystal's primitive cell and folds its bands.", "Without a U, the gap in r²SCAN+rVV10 of a compound with moments on an open d shell can be several times too narrow.", "r²SCAN+rVV10 can choose the wrong magnetic order, or give one to a crystal that really has none."], "caution": "Some of these results are doubtful; see the notes after them.", "structure": {"cell": {"a": 3.214, "c": 12.488}, "sites": [["Cr", "2a", 0, 0, 0], ["Se", "2b", "1/3", "2/3", 0.1298], ["S", "2b", "1/3", "2/3", 0.8878]], "relaxed_in": "r²SCAN+rVV10", "before_relaxation": {"source": "a calculated one from the Open Quantum Materials Database", "space_group": "P6_3mc", "cell": {"a": 3.124, "c": 14.079}, "sites": [["Cr", "2a", 0, 0, 0], ["Se", "2b", "1/3", "2/3", 0.1148], ["S", "2b", "1/3", "2/3", 0.8988]]}}, "values": {"formation_energy_eV_per_atom": -0.618, "energy_above_hull_meV_per_atom": 202, "cohesive_energy_eV_per_atom": 3.79, "band_gap_eV": 0.44, "gap_is_direct": false, "least_direct_gap_eV": 0.57, "density_g_per_cm3": 4.85, "volume_Å3_per_atom": 18.62, "magnetic_order": "antiferromagnetic", "kind_of_order_is_decided_in_this_method": false, "net_moment_μB_per_formula_unit": 0.0, "dimensions_of_bonding": 2, "is_polar": true, "nearest_neighbours_Å": {"Cr–S": 2.32, "Cr–Se": 2.46}, "neighbours": {"Cr": "3 S at 2.32 Å and 3 Se at 2.46 Å [CrS₃Se₃ trigonal prism]", "Se": "3 Cr at 2.46 Å", "S": "3 Cr at 2.32 Å"}, "shortest_distances_of_other_pairs_Å": {"Cr–Cr": 3.21}, "lowest_mixture_of_other_formulas": [{"formula": "Cr2S3", "space_group": "R-3", "share_of_atoms": 0.556, "formation_energy_eV_per_atom": -1.059, "structure_is_from": "the Materials Project"}, {"formula": "Cr2Se3", "space_group": "R-3", "share_of_atoms": 0.278, "formation_energy_eV_per_atom": -0.834, "structure_is_from": "the Materials Project"}, {"formula": "Se", "share_of_atoms": 0.167}], "energy_above_that_mixture_meV_per_atom": 202}, "notes_on_the_results": {"notes": ["Through its 3 Se and 3 S, Cr shares edges with 6 Cr.", "The strongest bonds, judged by their lengths, form layers, and the shortest contact between those is Se–S at 3.72 Å.", "The formation energy is relative to antiferromagnetic bcc Cr, trigonal Se and orthorhombic S₈.", "Another structure of this formula, one built by analogy in space group P-6m2, lies 22 meV per atom above the crystal.", "The magnetic order is undecided, since the states that were compared may fill their orbitals differently.", "In its magnetic order, a distortion strains the crystal by up to 0.6%, which is averaged out in the structure that is given."]}, "run_times": {"relaxation_and_ground_state": ["The learned potential PET-OMat, first guess at the structure, which DFT may not use (6 atoms): 11 s on 4 vCPUs (AMD EPYC).", "r²SCAN+rVV10 single point, 21 runs: from 7 s (6 atoms, 243 k-points, light settings) to 21 s (6 atoms, 676 k-points, spin-polarised, light settings) on 4 vCPUs (AMD EPYC), summing to 4.7 min.", "r²SCAN+rVV10 single point, 15 runs (light settings): from 8 s (12 atoms, 288 k-points, spin-polarised) to 31 s (24 atoms, 144 k-points, spin-polarised) on 16 vCPUs (AMD EPYC), summing to 3.4 min.", "r²SCAN+rVV10 relaxation, 20 runs (spin-polarised): from 8 s (6 atoms, 432 k-points, 2 steps) to 84 s (12 atoms, 100 k-points, 15 steps) on 16 vCPUs, summing to 7.8 min.", "r²SCAN+rVV10 relaxation, 2 runs (6 atoms, 2 steps): 8 s (243 k-points) and 9 s (432 k-points) on 4 vCPUs (AMD EPYC).", "r²SCAN+rVV10 single point with band energies, 3 runs (24 atoms, 108 k-points, spin-polarised): from 38 s (bands at 20 k-points) to 89 s (bands at 88 k-points) on 16 vCPUs (AMD EPYC), summing to 3.0 min.", "Together these used 4.1 vCPU-hours."]}}